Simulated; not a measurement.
{"formula": "CdCr2Se4", "space_group": "Fd-3m", "property": "permittivity and refractive index", "units": {}, "notes": ["The starting structure is a measured one from the Crystallography Open Database, with 14 atoms in the primitive cell.", "The ground states with a U are in PBE+U (U = 2.8 eV on Cr).", "Each ground state has the lowest of a few collinear magnetic orders, which needn't be the real crystal's.", "A method without structure_from relaxed the crystal itself. Its time sums all of its runs on this crystal, with any search of magnetic orders. A method with structure_from starts from that ground state, whose runs its time leaves out, and so does one with relaxed_again_from, which then relaxes the crystal by its own method. Runs on elements and free atoms, which many crystals share, are mostly left out too. Machines differ, so like runs' times can differ severalfold. K-points are counted before symmetry."], "caution": "Some of these results are doubtful; see the notes after them.", "calculated": {"GGAs": [{"method": "BLYP", "program": "dft", "structure_from": "BLYP", "calculation": "the dielectric response", "magnetic_order_of_its_ground_state": "ferromagnetic", "qualified_as": {"refractive index": "of the electrons alone, at long wavelengths", "birefringence": "of the electrons alone, at long wavelengths; in size"}, "caution": "Some of these results are doubtful; see the notes after them.", "values": {"static permittivity": 15.9, "electronic permittivity": 12.5, "refractive index": 3.54, "birefringence": 0.0}, "vCPU_hours": 2.9, "longest_run": "BLYP DFPT Γ-point phonons, permittivity and Born charges with their ground state (14 atoms, 5×5×5 k-mesh, 10×10×10 k-mesh for the field's response in a reduced basis, spin-polarised): 11 min on 16 vCPUs (Intel Xeon)", "notes_on_the_results": {"notes": ["In BLYP, whose gaps are usually too narrow, the least direct gap is only 0.54 eV, so the index and the figures that follow from it may be too large."]}}, {"method": "PBE", "program": "dft", "structure_from": "PBE", "calculation": "the dielectric response", "magnetic_order_of_its_ground_state": "ferromagnetic", "qualified_as": {"refractive index": "of the electrons alone, at long wavelengths", "birefringence": "of the electrons alone, at long wavelengths; in size"}, "caution": "Some of these results are doubtful; see the notes after them.", "values": {"static permittivity": 15.3, "electronic permittivity": 12.6, "refractive index": 3.55, "birefringence": 0.0}, "vCPU_hours": 1.4, "longest_run": "PBE DFPT Γ-point phonons, permittivity and Born charges with their ground state (14 atoms, 5×5×5 k-mesh, 10×10×10 k-mesh for the field's response in a reduced basis, spin-polarised): 5.4 min on 16 vCPUs (AMD EPYC)", "notes_on_the_results": {"notes": ["In PBE, whose gaps are usually too narrow, the least direct gap is only 0.49 eV, so the index and the figures that follow from it may be too large."]}}, {"method": "PBEsol", "program": "dft", "structure_from": "r²SCAN", "calculation": "the electrons' response", "magnetic_order_of_its_ground_state": "ferromagnetic", "qualified_as": {"electronic permittivity": "on the structure from r²SCAN", "refractive index": "on the structure from r²SCAN, of the electrons alone, at long wavelengths", "birefringence": "on the structure from r²SCAN, of the electrons alone, at long wavelengths; in size"}, "values": {"electronic permittivity": 13.3, "refractive index": 3.65, "birefringence": 0.0}, "vCPU_hours": 6.1, "longest_run": "PBEsol DFPT permittivity and Born charges with their ground state (14 atoms, 7×7×7 k-mesh, 12×12×12 k-mesh for the field's response in a reduced basis, spin-polarised): 20 min on 16 vCPUs (Intel Xeon)"}, {"method": "revPBE", "program": "dft", "structure_from": "revPBE", "calculation": "the dielectric response", "magnetic_order_of_its_ground_state": "ferromagnetic", "qualified_as": {"refractive index": "of the electrons alone, at long wavelengths", "birefringence": "of the electrons alone, at long wavelengths; in size"}, "caution": "Some of these results are doubtful; see the notes after them.", "values": {"static permittivity": 15.2, "electronic permittivity": 12.2, "refractive index": 3.5, "birefringence": 0.0}, "vCPU_hours": 2.5, "longest_run": "revPBE DFPT Γ-point phonons, permittivity and Born charges with their ground state (14 atoms, 5×5×5 k-mesh, 10×10×10 k-mesh for the field's response in a reduced basis, spin-polarised): 9.4 min on 16 vCPUs (Intel Xeon)", "notes_on_the_results": {"notes": ["In revPBE, whose gaps are usually too narrow, the least direct gap is only 0.63 eV, so the index and the figures that follow from it may be too large."]}}, {"method": "RPBE", "program": "dft", "structure_from": "RPBE", "calculation": "the dielectric response", "magnetic_order_of_its_ground_state": "ferromagnetic", "qualified_as": {"refractive index": "of the electrons alone, at long wavelengths", "birefringence": "of the electrons alone, at long wavelengths; in size"}, "caution": "Some of these results are doubtful; see the notes after them.", "values": {"static permittivity": 15.2, "electronic permittivity": 12.1, "refractive index": 3.49, "birefringence": 0.0}, "vCPU_hours": 3.5, "longest_run": "RPBE DFPT Γ-point phonons, permittivity and Born charges with their ground state (14 atoms, 5×5×5 k-mesh, 10×10×10 k-mesh for the field's response in a reduced basis, spin-polarised): 13 min on 16 vCPUs (Intel Xeon)", "notes_on_the_results": {"notes": ["In RPBE, whose gaps are usually too narrow, the least direct gap is only 0.67 eV, so the index and the figures that follow from it may be too large."]}}], "GGAs with dispersion forces": [{"method": "PBE+D3", "program": "dft", "structure_from": "PBE+D3", "calculation": "the dielectric response", "magnetic_order_of_its_ground_state": "ferromagnetic", "qualified_as": {"refractive index": "of the electrons alone, at long wavelengths", "birefringence": "of the electrons alone, at long wavelengths; in size"}, "caution": "Some of these results are doubtful; see the notes after them.", "values": {"static permittivity": 15.0, "electronic permittivity": 12.6, "refractive index": 3.55, "birefringence": 0.0}, "vCPU_hours": 3.3, "longest_run": "PBE+D3 DFPT Γ-point phonons, permittivity and Born charges with their ground state (14 atoms, 5×5×5 k-mesh, 10×10×10 k-mesh for the field's response in a reduced basis, spin-polarised): 12 min on 16 vCPUs (AMD EPYC)", "notes_on_the_results": {"notes": ["In PBE+D3, whose gaps are usually too narrow, the least direct gap is only 0.39 eV, so the index and the figures that follow from it may be too large."]}}, {"method": "revPBE+D3", "program": "dft", "structure_from": "revPBE+D3", "calculation": "the dielectric response", "magnetic_order_of_its_ground_state": "ferromagnetic", "qualified_as": {"refractive index": "of the electrons alone, at long wavelengths", "birefringence": "of the electrons alone, at long wavelengths; in size"}, "caution": "Some of these results are doubtful; see the notes after them.", "values": {"static permittivity": 14.6, "electronic permittivity": 12.2, "refractive index": 3.5, "birefringence": 0.0}, "vCPU_hours": 2.2, "longest_run": "revPBE+D3 DFPT Γ-point phonons, permittivity and Born charges with their ground state (14 atoms, 5×5×5 k-mesh, 10×10×10 k-mesh for the field's response in a reduced basis, spin-polarised): 8.1 min on 16 vCPUs (Intel Xeon)", "notes_on_the_results": {"notes": ["In revPBE+D3, whose gaps are usually too narrow, the least direct gap is only 0.43 eV, so the index and the figures that follow from it may be too large."]}}], "meta-GGAs": [{"method": "r²SCAN with independent particles and r²SCAN's gap", "program": "dft", "structure_from": "r²SCAN", "calculation": "an absorption spectrum", "magnetic_order_of_its_ground_state": "ferromagnetic", "qualified_as": {"refractive index": "at long wavelengths", "birefringence": "at long wavelengths; in size"}, "values": {"electronic permittivity": 10.0, "refractive index": 3.17, "birefringence": 0.0}, "vCPU_hours": 2.8, "longest_run": "r²SCAN single point with independent-particle optics (14 atoms, 128 k-points, 80 empty bands, spin-polarised): 39 min on 4 vCPUs (Intel Xeon)"}, {"method": "r²SCAN+D3, with HSE06's ε∞", "program": "dft", "structure_from": "r²SCAN+D3", "calculation": "the dielectric response", "magnetic_order_of_its_ground_state": "ferromagnetic", "caution": "Some of these results are doubtful; see the notes after them.", "values": {"static permittivity": 11.2}, "vCPU_hours": 11, "longest_run": "HSE06 DFPT permittivity and Born charges with their ground state (14 atoms, 3×3×3 k-mesh, 6×6×6 k-mesh for the field's response in a reduced basis, 2×2×2 k-mesh for the exact exchange in that response, spin-polarised): 16 min on 32 vCPUs (Intel Xeon)", "time_is_shared_with": ["HSE06"]}, {"method": "r²SCAN+D4, with HSE06's ε∞", "program": "dft", "structure_from": "r²SCAN+D4", "calculation": "the dielectric response", "magnetic_order_of_its_ground_state": "ferromagnetic", "values": {"static permittivity": 11.2}, "vCPU_hours": 12, "longest_run": "HSE06 DFPT permittivity and Born charges with their ground state (14 atoms, 3×3×3 k-mesh, 6×6×6 k-mesh for the field's response in a reduced basis, 2×2×2 k-mesh for the exact exchange in that response, spin-polarised): 17 min on 32 vCPUs (Intel Xeon)", "time_is_shared_with": ["HSE06"]}, {"method": "r²SCAN+rVV10, with HSE06's ε∞", "program": "dft", "structure_from": "r²SCAN+rVV10", "calculation": "the dielectric response", "magnetic_order_of_its_ground_state": "ferromagnetic", "values": {"static permittivity": 11.2}, "vCPU_hours": 12, "longest_run": "HSE06 DFPT permittivity and Born charges with their ground state (14 atoms, 3×3×3 k-mesh, 6×6×6 k-mesh for the field's response in a reduced basis, 2×2×2 k-mesh for the exact exchange in that response, spin-polarised): 16 min on 32 vCPUs (AMD EPYC)", "time_is_shared_with": ["HSE06"]}, {"method": "r²SCAN, with HSE06's ε∞", "program": "dft", "structure_from": "r²SCAN", "calculation": "the dielectric response", "magnetic_order_of_its_ground_state": "ferromagnetic", "values": {"static permittivity": 11.3}, "vCPU_hours": 15, "longest_run": "HSE06 DFPT permittivity and Born charges with their ground state (14 atoms, 3×3×3 k-mesh, 6×6×6 k-mesh for the field's response in a reduced basis, 2×2×2 k-mesh for the exact exchange in that response, spin-polarised): 21 min on 32 vCPUs (Intel Xeon)", "time_is_shared_with": ["HSE06"]}], "functionals with a Hubbard U": [{"method": "PBE+U", "program": "dft", "structure_from": "PBE+U", "calculation": "the dielectric response", "magnetic_order_of_its_ground_state": "ferromagnetic", "qualified_as": {"refractive index": "of the electrons alone, at long wavelengths", "birefringence": "of the electrons alone, at long wavelengths; in size"}, "caution": "Some of these results are doubtful; see the notes after them.", "values": {"static permittivity": 14.2, "electronic permittivity": 11.9, "refractive index": 3.45, "birefringence": 0.0}, "vCPU_hours": 3.8, "longest_run": "PBE+U DFPT Γ-point phonons, permittivity and Born charges with their ground state (14 atoms, 5×5×5 k-mesh, 10×10×10 k-mesh for the field's response in a reduced basis, spin-polarised): 7.2 min on 32 vCPUs (Intel Xeon)", "notes_on_the_results": {"notes": ["In PBE+U, whose gaps are usually too narrow, the least direct gap is only 0.66 eV, so the index and the figures that follow from it may be too large."]}}, {"method": "PBEsol+U", "program": "dft", "relaxed_again_from": "r²SCAN", "calculation": "the dielectric response", "magnetic_order_of_its_ground_state": "ferromagnetic", "qualified_as": {"static permittivity": "on the crystal relaxed again in that, with a U of 2.8 eV on Cr", "electronic permittivity": "on the crystal relaxed again in that, with a U of 2.8 eV on Cr", "refractive index": "of the electrons alone, at long wavelengths, on the crystal relaxed again in that, with a U of 2.8 eV on Cr", "birefringence": "of the electrons alone, at long wavelengths, on the crystal relaxed again in that, with a U of 2.8 eV on Cr; in size"}, "values": {"static permittivity": 13.8, "electronic permittivity": 11.9, "refractive index": 3.45, "birefringence": 0.0}, "vCPU_hours": 3.2, "longest_run": "PBEsol+U DFPT Γ-point phonons, permittivity and Born charges with their ground state (14 atoms, 5×5×5 k-mesh, 10×10×10 k-mesh for the field's response in a reduced basis, spin-polarised): 4.7 min on 32 vCPUs (AMD EPYC)"}], "hybrid functionals": [{"method": "B3LYP", "program": "dft", "structure_from": "B3LYP", "calculation": "the dielectric response", "magnetic_order_of_its_ground_state": "ferromagnetic", "qualified_as": {"refractive index": "of the electrons alone, at long wavelengths", "birefringence": "of the electrons alone, at long wavelengths; in size"}, "values": {"static permittivity": 11.9, "electronic permittivity": 8.96, "refractive index": 2.99, "birefringence": 0.0}, "vCPU_hours": 14, "longest_run": "B3LYP DFPT permittivity and Born charges with their ground state (14 atoms, 5×5×5 k-mesh, spin-polarised): 15 min on 32 vCPUs (Intel Xeon)"}, {"method": "HSE06", "program": "dft", "structure_from": "r²SCAN", "calculation": "the dielectric response", "magnetic_order_of_its_ground_state": "ferromagnetic", "qualified_as": {"electronic permittivity": "on the structure from r²SCAN", "refractive index": "on the structure from r²SCAN, of the electrons alone, at long wavelengths", "birefringence": "on the structure from r²SCAN, of the electrons alone, at long wavelengths; in size"}, "values": {"electronic permittivity": 8.77, "refractive index": 2.96, "birefringence": 0.0}, "vCPU_hours": 12, "longest_run": "HSE06 DFPT permittivity and Born charges with their ground state (14 atoms, 3×3×3 k-mesh, 6×6×6 k-mesh for the field's response in a reduced basis, 2×2×2 k-mesh for the exact exchange in that response, spin-polarised): 21 min on 32 vCPUs (Intel Xeon)", "time_is_shared_with": ["r²SCAN, with HSE06's ε∞"]}, {"method": "HSE06", "program": "dft", "structure_from": "HSE06", "calculation": "the dielectric response", "magnetic_order_of_its_ground_state": "ferromagnetic", "qualified_as": {"refractive index": "of the electrons alone, at long wavelengths", "birefringence": "of the electrons alone, at long wavelengths; in size"}, "values": {"static permittivity": 11.2, "electronic permittivity": 8.77, "refractive index": 2.96, "birefringence": 0.0}, "vCPU_hours": 18, "longest_run": "HSE06 DFPT permittivity and Born charges with their ground state (14 atoms, 3×3×3 k-mesh, 6×6×6 k-mesh for the field's response in a reduced basis, 2×2×2 k-mesh for the exact exchange in that response, spin-polarised): 26 min on 32 vCPUs (Intel Xeon)"}, {"method": "HSE06", "program": "dft", "structure_from": "r²SCAN+rVV10", "calculation": "the dielectric response", "magnetic_order_of_its_ground_state": "ferromagnetic", "qualified_as": {"electronic permittivity": "on the structure from r²SCAN+rVV10", "refractive index": "on the structure from r²SCAN+rVV10, of the electrons alone, at long wavelengths", "birefringence": "on the structure from r²SCAN+rVV10, of the electrons alone, at long wavelengths; in size"}, "values": {"electronic permittivity": 8.75, "refractive index": 2.96, "birefringence": 0.0}, "vCPU_hours": 9.0, "longest_run": "HSE06 DFPT permittivity and Born charges with their ground state (14 atoms, 3×3×3 k-mesh, 6×6×6 k-mesh for the field's response in a reduced basis, 2×2×2 k-mesh for the exact exchange in that response, spin-polarised): 16 min on 32 vCPUs (AMD EPYC)", "time_is_shared_with": ["r²SCAN+rVV10, with HSE06's ε∞"]}, {"method": "HSE06", "program": "dft", "structure_from": "r²SCAN+D3", "calculation": "the dielectric response", "magnetic_order_of_its_ground_state": "ferromagnetic", "qualified_as": {"electronic permittivity": "on the structure from r²SCAN+D3", "refractive index": "on the structure from r²SCAN+D3, of the electrons alone, at long wavelengths", "birefringence": "on the structure from r²SCAN+D3, of the electrons alone, at long wavelengths; in size"}, "values": {"electronic permittivity": 8.74, "refractive index": 2.96, "birefringence": 0.0}, "vCPU_hours": 8.6, "longest_run": "HSE06 DFPT permittivity and Born charges with their ground state (14 atoms, 3×3×3 k-mesh, 6×6×6 k-mesh for the field's response in a reduced basis, 2×2×2 k-mesh for the exact exchange in that response, spin-polarised): 16 min on 32 vCPUs (Intel Xeon)", "time_is_shared_with": ["r²SCAN+D3, with HSE06's ε∞"]}, {"method": "HSE06", "program": "dft", "structure_from": "r²SCAN+D4", "calculation": "the dielectric response", "magnetic_order_of_its_ground_state": "ferromagnetic", "qualified_as": {"electronic permittivity": "on the structure from r²SCAN+D4", "refractive index": "on the structure from r²SCAN+D4, of the electrons alone, at long wavelengths", "birefringence": "on the structure from r²SCAN+D4, of the electrons alone, at long wavelengths; in size"}, "values": {"electronic permittivity": 8.75, "refractive index": 2.96, "birefringence": 0.0}, "vCPU_hours": 9.4, "longest_run": "HSE06 DFPT permittivity and Born charges with their ground state (14 atoms, 3×3×3 k-mesh, 6×6×6 k-mesh for the field's response in a reduced basis, 2×2×2 k-mesh for the exact exchange in that response, spin-polarised): 17 min on 32 vCPUs (Intel Xeon)", "time_is_shared_with": ["r²SCAN+D4, with HSE06's ε∞"]}, {"method": "HSE06+D3", "program": "dft", "structure_from": "HSE06+D3", "calculation": "the dielectric response", "magnetic_order_of_its_ground_state": "ferromagnetic", "qualified_as": {"refractive index": "of the electrons alone, at long wavelengths", "birefringence": "of the electrons alone, at long wavelengths; in size"}, "caution": "Some of these results are doubtful; see the notes after them.", "values": {"static permittivity": 10.8, "electronic permittivity": 8.72, "refractive index": 2.95, "birefringence": 0.0}, "vCPU_hours": 15, "longest_run": "HSE06 DFPT permittivity and Born charges with their ground state (14 atoms, 3×3×3 k-mesh, 6×6×6 k-mesh for the field's response in a reduced basis, 2×2×2 k-mesh for the exact exchange in that response, spin-polarised): 24 min on 32 vCPUs (Intel Xeon)"}, {"method": "HSEsol", "program": "dft", "structure_from": "HSEsol", "calculation": "the dielectric response", "magnetic_order_of_its_ground_state": "ferromagnetic", "qualified_as": {"refractive index": "of the electrons alone, at long wavelengths", "birefringence": "of the electrons alone, at long wavelengths; in size"}, "values": {"static permittivity": 11.1, "electronic permittivity": 8.95, "refractive index": 2.99, "birefringence": 0.0}, "vCPU_hours": 12, "longest_run": "HSEsol DFPT Γ-point phonons with their ground state (14 atoms, 16 k-points, spin-polarised): 12 min on 32 vCPUs (AMD EPYC)"}, {"method": "PBE0", "program": "dft", "structure_from": "PBE0", "calculation": "the dielectric response", "magnetic_order_of_its_ground_state": "ferromagnetic", "qualified_as": {"refractive index": "of the electrons alone, at long wavelengths", "birefringence": "of the electrons alone, at long wavelengths; in size"}, "values": {"static permittivity": 11.0, "electronic permittivity": 8.53, "refractive index": 2.92, "birefringence": 0.0}, "vCPU_hours": 16, "longest_run": "PBE0 DFPT Γ-point phonons with their ground state (14 atoms, 16 k-points, spin-polarised): 18 min on 32 vCPUs (Intel Xeon)"}, {"method": "r²SCAN with independent particles and HSE06's gap", "program": "dft", "structure_from": "r²SCAN", "calculation": "an absorption spectrum", "magnetic_order_of_its_ground_state": "ferromagnetic", "qualified_as": {"refractive index": "at long wavelengths", "birefringence": "at long wavelengths; in size"}, "values": {"electronic permittivity": 8.84, "refractive index": 2.97, "birefringence": 0.0}, "vCPU_hours": 3.4, "longest_run": "r²SCAN single point with independent-particle optics (14 atoms, 128 k-points, 80 empty bands, spin-polarised): 16 min on 4 vCPUs (Intel Xeon)"}]}, "without_a_value": [{"methods": ["a repeat of the dielectric response, on r²SCAN"], "why": "It ran, and gave no value of this that we count."}, {"methods": ["the dielectric response, on r²SCANh"], "why": "It ran, and gave no value of this that we count. Its report says: A magnet's response isn't set up here in r²SCANh."}, {"methods": ["the dielectric response, on r²SCAN0"], "why": "It ran, and gave no value of this that we count. Its report says: A magnet's response isn't set up here in r²SCAN0."}, {"methods": ["the dielectric response, on LDA"], "why": "Our set-up doesn't run it: A permittivity needs an insulator, and this crystal has no gap, or almost none. That goes by its ground state in LDA, and not by the real crystal."}, {"methods": ["the dielectric response, on PBEsol"], "why": "It ran, and gave no value of this that we count. Its report says: This tool's values are printed only as calculated, and are too unsure to count as results. In PBEsol the least direct gap is only 0.26 eV, which is under the limit that we set for relying on the response to a field."}, {"methods": ["the electrons' response (functional: r2scan), on r²SCAN"], "why": "Our set-up doesn't run it: The response to a field isn't set up here in r²SCAN for a magnet."}, {"methods": ["an absorption spectrum (gap: G0W0)"], "why": "Our set-up doesn't run it: Our memory limits G₀W₀ to a magnetic cell of up to 280 Å³, and this one has 316."}, {"methods": ["an absorption spectrum with spin–orbit coupling, on r²SCAN"], "why": "Our set-up doesn't run it: A magnet's spectrum with spin–orbit coupling hasn't been set up here."}], "notes_on_the_results": {"notes_on_several_methods": [{"methods": ["BLYP", "PBE", "revPBE", "RPBE", "PBE+D3", "revPBE+D3", "PBE+U"], "note": "The k-mesh may be coarse for the vibrations. It wasn't refined further, since a small error in their forces would change the static permittivity by under 4%."}, {"methods": ["PBE+D3", "revPBE+D3", "r²SCAN+D3, with HSE06's ε∞", "HSE06, on the structure from r²SCAN+D3", "HSE06+D3"], "note": "D3's coefficients change steeply with this crystal's size, which may have given it a false cell, energy, modulus or magnetic order."}]}}